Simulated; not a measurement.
{"formula": "Na4PbGe2S6", "space_group": "C2", "property": "refractive index and optical absorption", "method": {"name": "r²SCAN with spin–orbit coupling, by independent particles, with the shift that would give HSE06's gap without the coupling, and without excitons, local fields or phonons", "program": "dft", "known_error": "In our tests it missed 15 measured gaps of compounds of Tl, Pb or Bi by 0.4 eV on average, mostly too low, and eight refractive indices were 4% too high."}, "notes": ["Each transition is smeared by 0.1 eV, which limits how well an onset is placed.", "The remaining notes are on the crystal's structure and ground state.", "The gap in r²SCAN is typically 20 to 30% too narrow, by our tests.", "With spin–orbit coupling a gap in r²SCAN is usually too narrow, so it needn't be nearer the real one than the gap without."], "values": {"refractive_index_at_long_wavelengths": 2.33, "electronic_permittivity": 5.42, "refractive_index_at_589_nm": 2.5, "refractive_index_at_589_nm_by_polarisation": {"perpendicular to the ab plane": 2.45, "along b": 2.52, "along a": 2.52}, "birefringence_at_long_wavelengths": 0.076, "birefringence_at_589_nm": 0.066, "abbe_number": null, "onset_of_direct_absorption_at_1_per_μm_eV": 2.74, "onset_above_band_gap_eV": 0.22, "onset_of_direct_absorption_at_10_per_μm_eV": 3.18, "direct_absorption_at_589_nm_per_μm": 0, "efficiency_of_an_ideal_solar_cell_0.5_μm_thick_by_direct_absorption_percent": 7.4}, "structure": {"cell": {"a": 6.838, "b": 11.801, "c": 7.715, "beta": 107.12}, "sites": [["Na", "2a", 0, 0, 0], ["Na", "2a", 0, 0.3213, 0], ["Na", "2a", 0, 0.6449, 0], ["Na", "2b", 0, 0.4883, 0.5], ["Pb", "2b", 0, 0.1572, 0.5], ["Ge", "4c", 0.0524, 0.8223, 0.6629], ["S", "4c", 0.2265, 0.8229, 0.2455], ["S", "4c", 0.2403, 0.9774, 0.7535], ["S", "4c", 0.2375, 0.6659, 0.7523]], "relaxed_in": "r²SCAN", "starting_structure": "a calculated one from the Materials Project"}, "ground_state": {"method": "r²SCAN", "program": "dft", "energy_above_hull_meV_per_atom": 0, "magnetic_order": "none"}, "notes_on_the_results": {"notes": ["Every transition is moved up by 0.45 eV, which without the coupling would make the least direct gap 2.80 eV, as in HSE06. The coupling narrows r²SCAN's least direct gap by 0.14 eV, to 2.22 eV, which the shift makes 2.67 eV. It narrows r²SCAN's band gap by 0.28 eV, and the same change turns the 2.80 eV in HSE06 into 2.52 eV.", "Some polarisation reaches 1 per μm at 2.67 eV, and at 2.95 eV all of them do, a spread of 0.28 eV. The first polarisation lies nearly perpendicular to the ab plane and the last along b, 90° apart.", "Up to 10 eV, the mean ε₂, smoothed by 0.1 eV, has peaks of 7.6 at 5.7 eV and 6.8 at 8.4 eV.", "The mean index rises by 0.1742 from 656 to 486 nm, for an Abbe number of 8.6, which doesn't count, since the crystal absorbs at or near those wavelengths.", "Sunlight (AM1.5G) offers 5.9 mA/cm² above the band gap of 2.52 eV, of which a film 500 nm thick on a mirror, with no reflection at its front, absorbs 3.6 by direct transitions. With only the radiative loss of a perfect absorber with that gap, a film's efficiency would be 7.4%.", "Without the coupling, by the same functional and shift, absorption would reach 1 per μm at 2.90 eV, which is 0.10 eV above its band gap of 2.80 eV; the spread between polarisations would be 0.53 eV; the index at 589 nm would be 2.44; the Abbe number would be 11.3; a film's efficiency would be 5.6%."]}, "run_times": {"this_property": ["r²SCAN single point (13 atoms, 32 k-points): 17 s on 4 vCPUs (Intel Xeon).", "r²SCAN single point (13 atoms, 160 k-points): 11 s on 16 vCPUs (Intel Xeon).", "HSE06 single point with band energies (13 atoms, 36 k-points, bands at 4 k-points): 14 s on 16 vCPUs (AMD EPYC).", "r²SCAN+SOC single point with band energies (13 atoms, 32 k-points, with a search for the band edges over many further k-points): 15 s on 16 vCPUs (AMD EPYC).", "r²SCAN+SOC single point with independent-particle optics (13 atoms, 45 k-points, 1,215-point k-mesh for the optics, 226 bands): 5.4 min on 16 vCPUs (AMD EPYC).", "r²SCAN single point with independent-particle optics (13 atoms, 45 k-points, 1,215-point k-mesh for the optics, 113 bands): 50 s on 16 vCPUs (AMD EPYC).", "r²SCAN single point with independent-particle optics (13 atoms, 63 k-points, 113 bands, k·p interpolation between the k-points): 1.8 min on 4 vCPUs (Intel Xeon).", "Together these used 2.0 vCPU-hours."]}}